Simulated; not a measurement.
{"formula": "Ta4CrMn", "space_group": "P4/mmm", "property": "magnetic ground state among collinear orders", "method": {"name": "r²SCAN", "program": "dft", "known_error": "On metals of V to Ni other than oxides and halides in our tests, it told rightly whether a magnet has a net moment or is an antiferromagnet in 82 of 96, made strong magnets' net moments 14% too large on average, and gave moments to 13 of 22 that have no magnetic order. Its competing phases and elements may have used any of our builds. Put on one zero, their energies agreed within 0.13 meV per atom in nine of ten, but about one magnetic run in fifty ended in another state."}, "notes": ["The moments are spins alone, and a site's is that within a sphere whose radius is about 0.4 of its atom's shortest bond.", "A label such as Ta2 counts that element's sites, in the structure's order.", "The values with spin–orbit coupling rest on a further run, with no atom moved and the spins started along c. All the others leave it out.", "Moments that are too large can reverse the polarisation's sign, as they do in iron.", "r²SCAN puts the magnetic metals Cr, Fe and Co too low in energy beside many of their compounds, so one that has been made can seem unstable, most of all where that element is among its competing phases.", "In our tests r²SCAN made most magnetic metals' net moments too large, a few by over half. A weak moment can be several times too large, and even a large one may not be real."], "caution": "Some of these results are doubtful; see the notes after them.", "structure": {"cell": {"a": 3.105, "c": 9.74}, "sites": [["Ta", "2g", 0, 0, 0.3462], ["Ta", "2h", 0.5, 0.5, 0.1552], ["Cr", "1a", 0, 0, 0], ["Mn", "1d", 0.5, 0.5, 0.5]], "relaxed_in": "r²SCAN", "starting_structure": "a guess, made by putting other elements into a known structure and scaling its cell"}, "values": {"magnetic_order": "ferromagnetic", "kind_of_order_is_decided_in_this_method": false, "net_moment_μB_per_formula_unit": 0.26, "magnetisation_T": 0.032, "site_moments_μB": {"Ta2": -0.05, "Cr": 0.38}, "spin_polarisation_at_fermi_level_percent": -22, "with_spin_orbit": {"sizes_of_spin_moments_μB": {"Cr": 0.39}, "net_spin_moment_μB_per_formula_unit": 0.28}, "without_it_on_the_same_k_points": {"sizes_of_spin_moments_μB": {"Cr": 0.41}, "net_spin_moment_μB_per_formula_unit": 0.29}, "list_of_orders": [{"order": "parallel spins", "energy_meV_per_magnetic_atom": 0}, {"order": "spins opposed in all of the Cr–Cr pairs at 9.74 Å", "energy_meV_per_magnetic_atom": 0.0}, {"order": "no moments", "energy_meV_per_magnetic_atom": 12.1}]}, "ground_state": {"method": "r²SCAN", "program": "dft", "energy_above_hull_meV_per_atom": 41}, "notes_on_the_results": {"notes": ["By their coarse meshes of k-points, the list's energies can be several meV off.", "The polarisation is averaged over about 0.1 eV, and is negative since it favours the minority spin.", "The magnetic order is undecided, since the lowest states are too close to rank with confidence. The values are for one of them. DFT often gives a metal weak moments that the real one lacks, so this one's may not be real.", "This is the lowest state found from 15 collinear starts. The list's distances and energies, per Cr, are from rougher runs with fewer k-points, on the structure relaxed from parallel spins. With the two compared states relaxed and with the full k-points, the best other state lies within 0.1 meV per Cr of it."]}}